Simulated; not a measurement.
{"formula": "LuI3", "space_group": "R-3", "property": "orbital make-up of the electronic states", "method": {"name": "r²SCAN+rVV10, with Löwdin's projections of the states", "program": "our DFT code", "known_error": "In our tests on 61 crystals, our DFT code and VASP agreed within 0.05 eV on a centre and 1 point on a share nine times in ten, but another choice of orbitals often changes a share by 10 to 60% of itself, and typically moves a centre by 0.1 eV, or by 0.3 for an early metal's d and 0.7 for a metal's p."}, "notes": ["Our DFT code projects the states on free atoms' orbitals, made orthogonal by Löwdin's method, and our own script averages over energy, so counts and shares are approximate.", "A shell's centre is the mean energy of the middle 80% of its filled states, over all its element's atoms, and its marks are the means around their 10% and 90% points. Its count includes its share of the bonds, so a formally empty shell has one too.", "Energies are from the valence-band top, and states are counted down to −12 eV, or −17 for Lu 5d and I 5p. A shell may have gaps between its marks, so its centre is a mean and needn't be a level. Weight in a distant band can pull a mark far out, and the centre too.", "The shares of the highest filled and the lowest empty state are means over any states that are degenerate with them. Those within 0.3 eV can differ, since a flatter band nearby can outweigh that state.", "The rest of the states lies in shells that aren't named, such as most elements' outer s, or in no orbital, as between the atoms. Most metals' empty p shells aren't projected on, so their neighbours' counts and shares take in part of that weight.", "The d shell of Lu is wide enough to take in part of the neighbours' states, so its weight in the filled states can be too high.", "r²SCAN puts Lu's filled 4f levels too high, so their centre is too shallow.", "These states are calculated without spin–orbit coupling, which would split I 5p and Lu 4f.", "The remaining notes are on the crystal's structure and ground state.", "The gap of a halide in r²SCAN+rVV10 is typically 25 to 35% too narrow, by our tests.", "With spin–orbit coupling a gap in r²SCAN+rVV10 is usually too narrow, so it needn't be nearer the real one than the gap without."], "caution": "The crystal's structure or ground state is in some doubt; see the notes after the results.", "structure": {"cell": {"a": 7.357, "c": 20.705}, "sites": [["Lu", "6c", 0, 0, 0.1664], ["I", "18f", 0.0008, 0.3433, 0.4168]], "relaxed_in": "r²SCAN+rVV10", "starting_structure": "a calculated one from the Alexandria database"}, "values": {"filled_shells": {"Lu 5d": {"electrons_per_atom": 1.9, "centre_eV": null, "lower_mark_eV": null, "upper_mark_eV": -0.9}, "Lu 4f": {"electrons_per_atom": 14.0, "centre_eV": -4.35, "lower_mark_eV": -4.4, "upper_mark_eV": -4.3}, "I 5p": {"electrons_per_atom": 5.3, "centre_eV": -1.53, "lower_mark_eV": -2.9, "upper_mark_eV": -0.4}}, "shares_within_0.3_eV_of_the_valence_band_top_percent": {"I 5p": 97, "Lu 5d": 2, "Lu 4f": 1, "the rest": 1}, "shares_within_0.3_eV_of_the_conduction_band_bottom_percent": {"Lu 5d": 80, "I 5p": 12, "the rest": 8}, "shares_of_the_highest_filled_state_percent": {"I 5p": 99, "Lu 4f": 1, "the rest": 1}, "shares_of_the_lowest_empty_state_percent": {"Lu 5d": 78, "I 5p": 14, "the rest": 8}}, "ground_state": {"method": "r²SCAN+rVV10", "program": "our DFT code", "energy_above_hull_meV_per_atom": 0, "magnetic_order": "none"}, "notes_on_the_results": {"notes": ["Part of Lu 5d lies far down, among the s bands, which pull its lower mark down to −11.6 eV, and can pull its centre too, which comes out at −2.94 eV, so neither is given as a value.", "The remaining notes are on the crystal's structure and ground state.", "Learned potentials relaxed some other structures of this formula and put them higher, and DFT didn't calculate them, so one may still be lower."]}, "run_times": {"this_property": ["Our DFT code, r²SCAN+rVV10 single point with density of states (8 atoms, 4×4×4 k-mesh, 9×9×9 k-mesh for the density of states): 42 s on 16 vCPUs (Intel Xeon)."]}}